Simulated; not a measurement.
{"formula": "VFeNi6", "space_group": "P4/mmm", "property": "altermagnetism and spin splitting", "method": {"name": "r²SCAN", "program": "dft", "known_error": "Its classing of a given order agreed with a second analysis for all 137 antiferromagnets in our tests, so it is as sure as the calculated order and structure."}, "notes": ["The remaining notes are on the crystal's structure and ground state.", "r²SCAN puts the magnetic metals Cr, Fe and Co too low in energy beside many of their compounds, so one that has been made can seem unstable, most of all where that element is among its competing phases.", "r²SCAN can give a metal moments that are too large, or that the real one lacks, and can choose the wrong order."], "values": {"is_altermagnet": false, "largest_spin_moment_within_a_sphere_μB": 3.29}, "structure": {"cell": {"a": 3.515, "c": 7.029}, "sites": [["V", "1a", 0, 0, 0], ["Fe", "1b", 0, 0, 0.5], ["Ni", "1c", 0.5, 0.5, 0], ["Ni", "1d", 0.5, 0.5, 0.5], ["Ni", "4i", 0, 0.5, 0.2475]], "relaxed_in": "r²SCAN", "starting_structure": "a calculated one from the Alexandria database"}, "ground_state": {"method": "r²SCAN", "program": "dft", "energy_above_hull_meV_per_atom": 29, "magnetic_order": "antiferromagnetic"}, "notes_on_the_results": {"notes": ["In the calculated order, spins are parallel out to 5.56 Å, and opposed in 1/3 of the Fe–Fe pairs at 7.03 Å and in 1/3 of the Ni2–Ni2 pairs at 7.03 Å. That leaves out the Ni atoms with smaller moments. An element's sites are numbered as they come in the structure. The real crystal's pattern can be another.", "It isn't an altermagnet, since a translation takes one spin's atoms to the other's, which makes the two spins' bands the same at every k-point. None of the orders that were searched is one."]}}